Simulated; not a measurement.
{"material": "amorphous SiO₂/largely crystalline HfO₂ with an oxide layer of 75% Tb and 25% Sc", "family": "dipole layers between amorphous silica and largely crystalline hafnia", "design": {"dopant": "Sc", "codopant": "Tb", "share": 75}, "added_cations_1e14_per_cm2": {"Sc": 1.81, "Tb": 5.44}, "method": "Learned potentials made this structure. NEP89 quenched the two films, and PET-MAD relaxed them, and then, with every mass set to 25 u, melted the middle of the stack at 5000 K, held it at 3200 K for 4.5 ps, cooled it to 1400 K in 9 ps and then to 100 K, and relaxed it. r²SCAN in our DFT code at 500 eV (PAW, Γ point, dipole correction) then relaxed it for up to 12 steps, towards 0.12 eV/Å. Atoms tagged 0 stayed where the potentials put them, and those tagged 2 moved as one body. The undoped stacks' and crystalline oxides' values were calculated beforehand in our DFT code, with the same PAW files. A threshold shift is the vacuum step of a blank, which is the same stack with a layer of HfO₂, less this stack's. The learned potential is poor for open 4f shells, so it melted Y in place of Tb, and only the DFT relaxation tells the two apart. There Tb is trivalent, with its 4f electrons held in the core, so their levels are left out of the gap.", "check_against_measurements": "This method missed its check: for six elements, differences between mean shifts were 0.32 V off, where 0.25 was allowed and predicting no change gives 0.44. That supports a large change's direction, and not its size. The other quantities are unchecked. Measured with Sc alone, in other stacks: −0.05 V for a whole film of its oxide, with fixed charge taken out (Adachi et al., ECS Transactions 11(4), 157, 2007). No measured shift was compared for Tb.", "limits": "There is no silicon channel, gate metal or fixed charge, and the layer was put at the interface by hand. The potentials have no explicit long-range electrostatics. PET-MAD's energies favour large dipoles more than r²SCAN's do, so it probably exaggerates differences between layers. The slab's free faces can set its gap. The melt's height is fixed by an assumed volume for each oxide, which the added thickness mostly repeats.", "note": "This is one small glass. Its step scatters from glass to glass by 0.6 to 1.2 V, depending on the layer, so only the mean of many is a prediction. A state's shares are as our DFT code divides it among the atoms, and another division would give other shares.", "caution": "Some of these results are doubtful; see the notes after them.", "zero_of_the_shifts": "The blank only adds HfO₂ to HfO₂, which should shift nothing, yet its vacuum step lies 0.26 ± 0.05 V from that of the stack with no layer, for an unknown cause. So the zero of these shifts is unsure by about that much, and those from the blank were mostly more negative than the measured ones. This layer's mean shift is negative from the blank and positive from the stack with no layer, so the calculation doesn't show which way it moves a threshold.", "threshold_shift_of_all_cells_V": {"mean": -0.254, "standard_error": 0.078, "cells": 127, "mean_from_the_stack_with_no_layer": 0.014}, "r2SCAN": {"vacuum_step_hafnia_less_silica_eV": -0.821, "slab_gap_eV": 4.365, "highest_filled_state_shares": {"O": 0.95, "Si": 0.02, "Hf": 0.01, "Tb": 0.01, "Sc": 0.0}, "lowest_empty_state_shares": {"O": 0.41, "Si": 0.0, "Hf": 0.49, "Tb": 0.02, "Sc": 0.08}, "threshold_shift_V": -0.469, "largest_force_left_eV_per_angstrom": 0.109, "dopants": {"Sc": {"effective_coordination_number": 5.45, "oxygen_bond_angstrom": 2.119, "share_of_its_oxygens_on_Si": 0.33, "share_of_its_oxygens_on_Hf": 0.83}, "Tb": {"effective_coordination_number": 5.19, "oxygen_bond_angstrom": 2.27, "share_of_its_oxygens_on_Si": 0.62, "share_of_its_oxygens_on_Hf": 0.46}}, "Si_O_Si_bridges": 39, "oxygens_on_one_Si": 17, "O_O_bonds": 0}, "structure_from_the_learned_potentials": {"cell_angstrom": [10.5, 10.5, 29.0], "elements": "O O O Si O Si Si Si Si O O O Si O O Si O O Si O Si O O Si O Si O Si O Si O O O O O Si O O Si O Si O O O O O O Si O O O O O O O Si O Si Si Si Si O Si O O O O O Si O O O O Hf O Hf Hf O O O O O O O O O Hf Hf O O O Hf O Hf O O O O Hf O Hf O O O Hf O Hf Hf O O O O Hf Hf Hf O Hf Hf O Hf O O O Hf Hf Hf O O O Hf O Hf O O O O O O O O Hf O O O O O O O O O Tb Tb Tb Tb O Sc O O O O Sc Tb Tb O", "tags": "10100111100101111100001100001000111111010101001000010001111010110101010022122122122221112121112222212211211121221221111211112212122111212111122211111111111111111111", "positions_angstrom": [[2.798, 5.254, 10.341], [8.64, 5.703, 7.59], [2.377, 9.826, 9.185], [5.654, 4.928, 6.78], [6.681, 10.021, 8.889], [6.091, 1.047, 9.22], [2.158, 1.286, 13.072], [2.122, 3.332, 16.31], [1.609, 4.809, 9.317], [6.353, 4.644, 8.226], [8.553, 8.902, 7.472], [9.459, 2.127, 10.973], [1.719, 0.686, 8.571], [7.859, 3.518, 12.495], [2.415, 7.73, 10.748], [8.839, 8.544, 11.2], [4.843, 0.872, 10.241], [8.37, 9.422, 12.41], [2.967, 1.622, 6.002], [2.766, 3.223, 5.691], [8.082, 9.222, 8.969], [2.188, 3.916, 8.06], [7.405, 8.124, 10.116], [0.514, 2.495, 10.825], [8.873, 7.211, 5.443], [7.969, 4.474, 8.437], [9.904, 9.843, 5.431], [2.728, 4.519, 6.644], [3.597, 6.47, 12.842], [0.227, 0.651, 5.972], [0.451, 7.987, 6.812], [4.494, 1.259, 5.508], [7.924, 6.631, 13.882], [9.333, 9.518, 9.934], [8.251, 4.33, 10.024], [3.043, 8.36, 9.383], [1.299, 1.602, 9.773], [9.586, 7.197, 11.361], [8.563, 2.838, 6.049], [0.53, 4.019, 10.238], [8.208, 5.837, 6.019], [7.062, 2.01, 10.119], [2.876, 1.287, 7.596], [5.48, 9.343, 11.745], [8.455, 3.114, 7.662], [5.592, 3.574, 5.915], [5.498, 0.964, 13.043], [9.53, 8.482, 6.258], [0.432, 0.506, 7.587], [6.58, 5.996, 5.972], [1.726, 0.815, 5.309], [3.747, 3.513, 16.409], [4.114, 5.325, 6.906], [0.811, 6.047, 8.598], [7.326, 1.817, 5.633], [2.561, 6.321, 11.581], [5.932, 6.761, 11.635], [4.7, 0.316, 11.788], [5.774, 8.054, 10.763], [1.43, 6.865, 7.346], [8.07, 2.97, 10.974], [1.761, 5.754, 6.195], [8.932, 7.304, 14.964], [1.281, 5.87, 12.452], [8.563, 4.352, 5.363], [1.022, 3.659, 17.511], [5.712, 1.647, 7.747], [4.676, 8.202, 9.568], [5.797, 2.002, 6.176], [1.271, 2.376, 12.219], [2.737, 7.598, 7.977], [9.898, 2.016, 5.668], [8.111, 3.038, 21.877], [9.585, 10.037, 23.262], [3.118, 2.175, 14.0], [9.586, 3.037, 23.262], [1.747, 8.287, 22.158], [7.114, 1.574, 19.99], [0.38, 4.785, 23.629], [2.86, 6.537, 21.874], [8.834, 6.578, 16.434], [5.581, 6.539, 21.68], [8.439, 1.288, 23.69], [3.188, 4.787, 23.688], [8.109, 6.54, 21.878], [3.738, 8.205, 18.213], [5.054, 3.124, 19.522], [8.333, 8.3, 17.626], [0.38, 8.288, 23.632], [2.02, 8.395, 15.904], [5.58, 10.037, 21.681], [3.221, 0.918, 18.003], [9.549, 4.317, 14.551], [6.298, 6.373, 19.439], [0.334, 3.036, 21.674], [5.629, 1.287, 23.637], [2.863, 3.037, 21.873], [8.44, 8.289, 23.69], [4.334, 3.036, 23.264], [1.495, 1.177, 20.07], [6.998, 1.288, 22.166], [3.187, 1.288, 23.687], [8.588, 8.86, 15.401], [8.553, 3.543, 16.794], [6.999, 4.788, 22.164], [10.212, 9.058, 17.559], [1.808, 8.07, 17.911], [6.458, 10.19, 19.455], [0.331, 10.036, 21.675], [1.497, 4.889, 20.116], [0.332, 6.538, 21.675], [8.441, 4.79, 23.689], [4.936, 8.444, 16.603], [6.996, 8.289, 22.167], [1.75, 4.786, 22.158], [4.745, 5.113, 18.918], [0.928, 3.065, 19.448], [10.499, 10.255, 19.432], [8.512, 6.869, 19.087], [4.331, 10.037, 23.265], [6.472, 8.279, 20.099], [7.016, 4.547, 20.017], [9.779, 1.707, 18.919], [10.4, 6.21, 19.631], [1.748, 1.288, 22.158], [9.585, 6.538, 23.261], [4.791, 0.86, 19.229], [5.629, 4.787, 23.634], [6.184, 3.102, 17.913], [4.332, 6.536, 23.264], [5.584, 3.036, 21.68], [7.816, 3.397, 14.779], [0.746, 6.354, 17.819], [4.309, 0.129, 16.47], [3.187, 8.287, 23.686], [1.949, 1.682, 16.393], [0.38, 1.288, 23.629], [3.13, 2.777, 18.918], [9.642, 4.326, 19.283], [1.576, 4.535, 15.35], [8.165, 3.043, 18.747], [2.859, 10.038, 21.874], [8.108, 10.038, 21.878], [5.628, 8.287, 23.639], [6.226, 6.867, 17.479], [1.689, 10.169, 18.066], [7.219, 1.537, 14.962], [6.544, 9.433, 17.545], [0.948, 8.227, 19.847], [5.707, 8.527, 14.722], [7.089, 10.031, 13.948], [0.814, 10.218, 15.797], [4.862, 1.918, 15.084], [2.116, 6.509, 14.552], [1.141, 0.315, 13.851], [5.091, 5.015, 16.816], [6.081, 4.354, 15.027], [10.421, 6.983, 14.424], [4.224, 6.513, 15.736], [3.113, 0.356, 12.085], [10.141, 4.873, 16.427], [5.66, 6.494, 13.767], [9.654, 5.523, 12.651], [8.512, 9.775, 19.203]]}, "structure_after_r2SCAN": {"cell_angstrom": [10.5, 10.5, 29.0], "elements": "O O O Si O Si Si Si Si O O O Si O O Si O O Si O Si O O Si O Si O Si O Si O O O O O Si O O Si O Si O O O O O O Si O O O O O O O Si O Si Si Si Si O Si O O O O O Si O O O O Hf O Hf Hf O O O O O O O O O Hf Hf O O O Hf O Hf O O O O Hf O Hf O O O Hf O Hf Hf O O O O Hf Hf Hf O Hf Hf O Hf O O O Hf Hf Hf O O O Hf O Hf O O O O O O O O Hf O O O O O O O O O Tb Tb Tb Tb O Sc O O O O Sc Tb Tb O", "tags": "10100111100101111100001100001000111111010101001000010001111010110101010022122122122221112121112222212211211121221221111211112212122111212111122211111111111111111111", "positions_angstrom": [[2.83, 5.242, 10.261], [8.64, 5.703, 7.59], [2.367, 9.828, 9.177], [5.654, 4.928, 6.78], [6.681, 10.021, 8.889], [6.073, 1.024, 9.194], [2.105, 1.138, 13.004], [1.99, 3.062, 16.037], [1.602, 4.8, 9.298], [6.353, 4.644, 8.226], [8.553, 8.902, 7.472], [9.454, 2.144, 10.982], [1.719, 0.686, 8.571], [7.69, 3.436, 12.4], [2.453, 7.731, 10.722], [8.922, 8.539, 11.151], [4.826, 0.857, 10.208], [8.472, 9.373, 12.389], [2.967, 1.622, 6.002], [2.766, 3.223, 5.691], [8.082, 9.222, 8.969], [2.188, 3.916, 8.06], [7.432, 8.116, 10.09], [0.514, 2.483, 10.821], [8.873, 7.211, 5.443], [7.969, 4.474, 8.437], [9.904, 9.843, 5.431], [2.728, 4.519, 6.644], [3.581, 6.35, 12.75], [0.227, 0.651, 5.972], [0.451, 7.987, 6.812], [4.494, 1.259, 5.508], [7.903, 6.581, 13.6], [9.34, 9.563, 9.902], [8.264, 4.32, 10.02], [3.056, 8.375, 9.361], [1.292, 1.613, 9.754], [9.673, 7.187, 11.179], [8.563, 2.838, 6.049], [0.532, 4.013, 10.24], [8.208, 5.837, 6.019], [7.082, 1.971, 10.037], [2.876, 1.287, 7.596], [5.522, 9.314, 11.693], [8.455, 3.114, 7.662], [5.592, 3.574, 5.915], [5.432, 0.912, 12.986], [9.53, 8.482, 6.258], [0.432, 0.506, 7.587], [6.58, 5.996, 5.972], [1.726, 0.815, 5.309], [3.6, 3.296, 16.24], [4.114, 5.325, 6.906], [0.811, 6.047, 8.598], [7.326, 1.817, 5.633], [2.559, 6.291, 11.495], [5.88, 6.687, 11.48], [4.668, 0.261, 11.73], [5.785, 8.028, 10.689], [1.43, 6.865, 7.346], [8.036, 2.926, 10.919], [1.761, 5.754, 6.195], [8.872, 7.179, 14.754], [1.25, 5.824, 12.301], [8.563, 4.352, 5.363], [0.883, 3.426, 17.239], [5.712, 1.647, 7.747], [4.69, 8.253, 9.503], [5.797, 2.002, 6.176], [1.282, 2.319, 12.197], [2.737, 7.598, 7.977], [9.898, 2.016, 5.668], [7.893, 2.773, 21.597], [9.366, 9.772, 22.982], [3.027, 1.973, 14.008], [9.368, 2.772, 22.982], [1.529, 8.022, 21.878], [6.917, 1.344, 19.703], [0.162, 4.52, 23.349], [2.642, 6.272, 21.594], [8.691, 6.378, 16.17], [5.363, 6.274, 21.4], [8.221, 1.024, 23.41], [2.97, 4.522, 23.408], [7.891, 6.276, 21.598], [3.645, 7.956, 18.079], [4.936, 2.836, 19.241], [8.139, 8.055, 17.397], [0.162, 8.023, 23.352], [2.051, 8.198, 15.755], [5.362, 9.773, 21.401], [2.993, 0.683, 17.838], [9.435, 4.222, 14.32], [6.151, 6.125, 19.181], [0.116, 2.772, 21.394], [5.41, 1.022, 23.357], [2.644, 2.773, 21.593], [8.222, 8.025, 23.41], [4.116, 2.771, 22.984], [1.345, 0.91, 19.768], [6.78, 1.024, 21.886], [2.969, 1.023, 23.407], [8.522, 8.719, 15.244], [8.463, 3.364, 16.565], [6.781, 4.523, 21.884], [10.076, 8.717, 17.389], [1.717, 7.813, 17.752], [6.273, 9.942, 19.19], [0.113, 9.771, 21.395], [1.318, 4.637, 19.839], [0.114, 6.273, 21.395], [8.223, 4.525, 23.409], [4.714, 8.262, 16.376], [6.778, 8.024, 21.887], [1.531, 4.521, 21.878], [4.615, 4.844, 18.653], [0.772, 2.82, 19.16], [10.313, 9.984, 19.167], [8.352, 6.599, 18.83], [4.113, 9.772, 22.985], [6.331, 8.028, 19.82], [6.842, 4.252, 19.723], [9.614, 1.448, 18.642], [10.238, 5.956, 19.357], [1.53, 1.023, 21.878], [9.367, 6.273, 22.981], [4.622, 0.625, 18.98], [5.411, 4.522, 23.354], [6.028, 2.801, 17.582], [4.114, 6.271, 22.984], [5.366, 2.772, 21.4], [7.736, 3.236, 14.594], [0.631, 6.112, 17.555], [4.13, -0.103, 16.296], [2.969, 8.022, 23.406], [1.763, 1.414, 16.224], [0.162, 1.023, 23.349], [2.968, 2.542, 18.694], [9.483, 4.082, 19.02], [1.456, 4.279, 15.086], [8.02, 2.791, 18.475], [2.641, 9.773, 21.594], [7.89, 9.774, 21.597], [5.41, 8.022, 23.359], [6.095, 6.65, 17.248], [1.515, 9.874, 17.84], [7.202, 1.358, 14.834], [6.354, 9.216, 17.294], [0.83, 7.955, 19.646], [5.623, 8.316, 14.561], [6.994, 9.868, 13.814], [0.653, 9.904, 15.582], [4.846, 1.734, 15.081], [2.06, 6.298, 14.422], [1.046, 0.13, 13.655], [4.954, 4.805, 16.608], [5.996, 4.175, 14.852], [10.38, 6.912, 14.259], [4.105, 6.3, 15.543], [3.08, 0.248, 11.996], [10.046, 4.686, 16.195], [5.631, 6.289, 13.623], [9.603, 5.445, 12.421], [8.331, 9.544, 18.926]]}, "notes_on_the_results": {"known_limit": "Where our DFT code holds a lanthanide's 4f shell in the core, it uses pslibrary's PAW files with an added f projector. That projector was set by agreement with VASP, so a repeat in VASP isn't wholly independent. "}, "run_times": ["melt and quench of 2 cells with the learned potential PET-MAD, 64 runs (164 atoms): 1,965 to 4,419 s each on 4 vCPUs (AMD EPYC, Intel Xeon).", "r²SCAN relaxation in our DFT code, 128 runs (164 atoms): 109 to 863 s each on 16 vCPUs (AMD EPYC, Intel Xeon).", "HSE06 single point in our DFT code, 4 runs (164 atoms): 542 to 845 s each on 16 vCPUs (AMD EPYC, Intel Xeon)."]}